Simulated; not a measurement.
{"formula": "Cs3Cr2SnCl9", "space_group": "C2", "property": "electric field gradients and quadrupole couplings", "method": {"name": "r²SCAN+U+rVV10 (U = 1 eV on Cr)", "program": "dft", "known_error": "In our tests on 74 crystals, none a known magnet or with a U, 83 quadrupole couplings lay typically 10% from the measured ones, but small ones can be far off, and in four salts with nearly degenerate d orbitals Fe's Mössbauer splittings were mostly 1.6 to 3 times too large."}, "notes": ["The gradients are for atoms at rest. Vzz is the tensor's principal value of largest size. A coupling is the size of eQVzz/h, for the isotope's tabulated quadrupole moment Q (Stone, IAEA, INDC(NDS)-0833, 2021). A site's number counts its element's sites in the structure's order.", "Spin–orbit coupling is left out, which can move the gradients at and beside Sn. In our tests it moved some heavy elements' by next to nothing, and Bi's in Bi₂Se₃ by over half.", "The gradients are those of the magnetic state, whose order, uneven filling of the orbitals or slight distortion can give a site a gradient or an asymmetry that the structure's symmetry forbids. Where it makes a site's atoms differ, the largest is given. An NQR line leaves out the hyperfine field of that order, which would split it.", "The remaining notes are on the crystal's structure and ground state.", "In our tests on five chlorides and bromides, the gap in r²SCAN with a U was up to 1.5 eV too narrow.", "r²SCAN+U+rVV10 can choose the wrong magnetic order, or give one to a crystal that really has none.", "With a U, an order of the d orbitals can distort a crystal far more than it really does."], "caution": "Some of these results are doubtful; see the notes after them.", "structure": {"cell": {"a": 12.617, "b": 7.442, "c": 9.093, "beta": 92.01}, "sites": [["Cs", "2a", 0, 0, 0], ["Cs", "4c", 0.1671, 0.4988, 0.6693], ["Cr", "4c", 0.165, 0.5001, 0.153], ["Sn", "2b", 0, 0.0014, 0.5], ["Cl", "2a", 0, 0.5047, 0], ["Cl", "4c", 0.0818, 0.7538, 0.3355], ["Cl", "4c", 0.0904, 0.2756, 0.3046], ["Cl", "4c", 0.179, 0.0009, 0.6848], ["Cl", "4c", 0.2417, 0.7308, 0.008]], "relaxed_in": "r²SCAN+U+rVV10 (U = 1 eV on Cr)", "starting_structure": "a calculated one from the Alexandria database"}, "values": {"sites": {"Cs1": {"Vzz_1e21_V_per_m2": 0.84, "asymmetry": 0.52, "isotope": "133Cs", "quadrupole_coupling_size_MHz": 0.07, "highest_NQR_line_MHz": 0.015}, "Cs2": {"Vzz_1e21_V_per_m2": -0.51, "asymmetry": 0.36, "isotope": "133Cs", "quadrupole_coupling_size_MHz": 0.042, "highest_NQR_line_MHz": 0.009}, "Cr": {"Vzz_1e21_V_per_m2": -4.83, "asymmetry": 0.46, "isotope": "53Cr", "quadrupole_coupling_size_MHz": 17.5, "highest_NQR_line_MHz": 9.07}, "Sn": {"Vzz_1e21_V_per_m2": 6.7, "asymmetry": 0.92}, "Cl1": {"Vzz_1e21_V_per_m2": 12.6, "asymmetry": 0.01, "Vzz_axis": "towards a neighbouring Cr", "isotope": "35Cl", "quadrupole_coupling_size_MHz": 24.8, "highest_NQR_line_MHz": 12.4}, "Cl2": {"Vzz_1e21_V_per_m2": 10.8, "asymmetry": 0.03, "Vzz_axis": "along its bonds to Cr and Sn", "isotope": "35Cl", "quadrupole_coupling_size_MHz": 21.4, "highest_NQR_line_MHz": 10.7}, "Cl3": {"Vzz_1e21_V_per_m2": 10.0, "asymmetry": 0.1, "Vzz_axis": "towards a neighbouring Cr", "isotope": "35Cl", "quadrupole_coupling_size_MHz": 19.8, "highest_NQR_line_MHz": 9.9}, "Cl4": {"Vzz_1e21_V_per_m2": 11.8, "asymmetry": 0.1, "Vzz_axis": "towards a neighbouring Cr", "isotope": "35Cl", "quadrupole_coupling_size_MHz": 23.3, "highest_NQR_line_MHz": 11.6}, "Cl5": {"Vzz_1e21_V_per_m2": 10.9, "asymmetry": 0.09, "Vzz_axis": "towards a neighbouring Cr", "isotope": "35Cl", "quadrupole_coupling_size_MHz": 21.4, "highest_NQR_line_MHz": 10.7}}}, "ground_state": {"method": "r²SCAN+U+rVV10", "program": "dft", "energy_above_hull_meV_per_atom": 21, "magnetic_order": "ferromagnetic", "kind_of_order_is_decided_in_this_method": false}, "notes_on_the_results": {"notes": ["By Löwdin's projections, Cl1's p orbital along the axis of Vzz holds 1.74 electrons, and the two across it 1.89 each on average; Cl4's p orbital along the axis of Vzz holds 1.70 electrons, and the two across it 1.89 each on average; Cl5's p orbital along the axis of Vzz holds 1.75 electrons, and the two across it 1.88 each on average. These counts move charge from anions to cations, so they compare only between sites with like neighbours, and to about 0.03 electron. In our tests an imbalance of under 0.2 electron followed the gradient poorly.", "Where the asymmetry is near 1, Vzz's sign and axis say little.", "The remaining notes are on the crystal's structure and ground state.", "The crystal's relaxation began in space group P-3m1 with 15 atoms in the primitive cell, and didn't keep that symmetry.", "The magnetic order is undecided, since the lowest states are too close to rank with confidence.", "The electrons with a U may settle in several states, and this is the lowest that a search found in this cell."]}, "run_times": {"this_property": ["r²SCAN+U+rVV10 single point with electric field gradients (30 atoms, 45 k-points, spin-polarised): 2.5 min on 16 vCPUs (Intel Xeon).", "r²SCAN+U+rVV10 single point (30 atoms, 45 k-points, spin-polarised): 2.8 min on 16 vCPUs (Intel Xeon).", "Together these used 84 vCPU-minutes."]}}